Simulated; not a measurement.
{"formula": "C13H14N2O3S", "space_group": "P-1", "property": "Bader charges", "method": {"name": "r²SCAN+rVV10, with Bader's analysis of the density", "program": "our DFT code", "known_error": "In our tests on over 100 crystals, our DFT code's and VASP's mean charges of an element differed by 0.01 e in the median, and by about 0.3 e at most, in perchlorates, where our DFT code's match a calculation with all the electrons."}, "notes": ["Sites are numbered by element in the order of the structure's list, and are given only where an element's atoms differ by 0.05 e or more.", "A Bader charge is not an oxidation state: in a salt it's usually smaller, and in an alloy it also counts how the atoms share the space.", "Our own script averages the atoms' charges, and gives any maximum of the density on a bond between two like atoms of a non-metal or metalloid to those atoms.", "The remaining notes are on the crystal's structure and ground state.", "In a crystal of molecules, the gap in r²SCAN+rVV10 was typically 35 to 45% narrower than by G₀W₀ in our tests."], "values": {"mean_charges_e": {"C": 0.34, "H": 0.13, "O": -1.2, "N": -1.32, "S": -0.05}, "charges_of_unlike_sites_e": {"C1": -0.04, "C2": 0.8, "C3": 0.01, "C4": 1.67, "C5": -0.03, "C6": 0.38, "C7": 0.39, "C8": -0.04, "C9": -0.03, "C10": -0.02, "C11": 1.43, "C12": -0.05, "C13": -0.03, "H1": 0.06, "H2": 0.05, "H3": 0.52, "H4": 0.06, "H5": 0.48, "H6": 0.06, "H7": 0.1, "H8": 0.1, "H9": 0.05, "H10": 0.08, "H11": 0.09, "H12": 0.06, "H13": 0.05, "H14": 0.09, "O1": -1.23, "O2": -1.15, "O3": -1.23}, "mean_basin_volumes_Å3": {"C": 9.3, "H": 5.7, "O": 16.4, "N": 13.2, "S": 30.4}}, "structure": {"cell": {"a": 4.843, "b": 11.437, "c": 12.264, "alpha": 114.03, "beta": 89.31, "gamma": 95.27}, "sites": [["C", "2i", 0.0201, 0.3501, 0.247], ["C", "2i", 0.0201, 0.91, 0.1505], ["C", "2i", 0.0283, 0.5788, 0.8198], ["C", "2i", 0.1115, 0.8505, 0.4194], ["C", "2i", 0.1464, 0.5333, 0.2008], ["C", "2i", 0.2149, 0.906, 0.3321], ["C", "2i", 0.2349, 0.8169, 0.5875], ["C", "2i", 0.2344, 0.3905, 0.3319], ["C", "2i", 0.2462, 0.6178, 0.911], ["C", "2i", 0.3623, 0.5732, 0.285], ["C", "2i", 0.3743, 0.2475, 0.9568], ["C", "2i", 0.4059, 0.5024, 0.3513], ["C", "2i", 0.4257, 0.7243, 0.9458], ["H", "2i", 0.0443, 0.8494, 0.6336], ["H", "2i", 0.1087, 0.7383, 0.7688], ["H", "2i", 0.1216, 0.2146, 0.7803], ["H", "2i", 0.1138, 0.5879, 0.1483], ["H", "2i", 0.1828, 0.1011, 0.9976], ["H", "2i", 0.2107, 0.7126, 0.5386], ["H", "2i", 0.2382, 1.0109, 0.378], ["H", "2i", 0.2657, 0.5535, 0.9553], ["H", "2i", 0.2705, 0.3338, 0.3819], ["H", "2i", 0.4089, 0.8477, 0.6512], ["H", "2i", 0.4231, 0.877, 0.3045], ["H", "2i", 0.4264, 0.7924, 0.905], ["H", "2i", 0.4218, 0.4674, 0.5846], ["H", "2i", 0.5012, 0.6578, 0.2979], ["O", "2i", 0.1129, 0.2087, 0.588], ["O", "2i", 0.3009, 0.8761, 0.5056], ["O", "2i", 0.377, 0.3082, 0.8934], ["N", "2i", 0.0208, 0.8622, 0.2328], ["N", "2i", 0.1788, 0.1447, 0.9394], ["S", "2i", 0.2436, 0.0328, 0.153]], "relaxed_in": "r²SCAN+rVV10", "starting_structure": "a measured one from the Crystallography Open Database"}, "ground_state": {"method": "r²SCAN+rVV10", "program": "our DFT code", "energy_above_hull_meV_per_atom": 196, "magnetic_order": "none"}, "notes_on_the_results": {"notes": ["The remaining notes are on the crystal's structure and ground state.", "Its volume ends 8% smaller than in the measured structure from which it began. The calculation leaves out thermal and zero-point expansion."]}, "run_times": {"this_property": ["Our DFT code, r²SCAN+rVV10 single point with Bader charges (66 atoms, 72 k-points): 76 s on 16 vCPUs (Intel Xeon)."]}}